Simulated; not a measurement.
{"formula": "YCrMoO6", "space_group": "P-31c", "property": "magnetic ground state among collinear orders", "method": {"name": "r²SCAN+U (U = 1 eV on Cr and 2.7 eV on Mo)", "program": "dft", "known_error": "On oxides and halides with a U in our tests, it told rightly whether a magnet has a net moment or is an antiferromagnet in 158 of 184, missed measured ordered moments by 0.3 μB on average, and gave an order to 10 of 11 that really have none. Its competing phases and elements may have used any of our builds. Put on one zero, their energies agreed within 0.13 meV per atom in nine of ten, but about one magnetic run in fifty ended in another state."}, "notes": ["The moments are spins alone, and a site's is that within a sphere whose radius is about 0.4 of its atom's shortest bond.", "In our tests on oxides, the gap in r²SCAN with a U missed measured ones by 0.5 eV on average, and was about as often too wide as too narrow."], "caution": "Some of these results are doubtful; see the notes after them.", "values": {"magnetic_order": "ferromagnetic", "kind_of_order_is_decided_in_this_method": false, "net_moment_μB_per_formula_unit": 3.0, "magnetisation_T": 0.32, "site_moments_μB": {"Cr": 2.4, "Mo": 0.07}, "list_of_orders": [{"order": "parallel spins", "energy_meV_per_magnetic_atom": 0}, {"order": "spins opposed in none of the Cr–Cr pairs at 5.09 Å and half at 5.67 Å", "energy_meV_per_magnetic_atom": 0.2}, {"order": "spins opposed in none of the Cr–Cr pairs at 5.09 Å and all at 5.67 Å", "energy_meV_per_magnetic_atom": 0.4}, {"order": "spins opposed in 2/3 of the Cr–Cr pairs at 5.09 Å and 1/3 at 5.67 Å", "energy_meV_per_magnetic_atom": 3.9}]}, "structure": {"cell": {"a": 5.089, "c": 9.707}, "sites": [["Y", "2b", 0, 0, 0], ["Cr", "2c", "1/3", "2/3", 0.25], ["Mo", "2d", "2/3", "1/3", 0.25], ["O", "12i", 0.009, 0.366, 0.6404]], "relaxed_in": "r²SCAN+U (U = 1 eV on Cr and 2.7 eV on Mo)", "starting_structure": "a calculated one from the Open Quantum Materials Database"}, "ground_state": {"method": "r²SCAN+U", "program": "dft", "energy_above_hull_meV_per_atom": 47}, "notes_on_the_results": {"notes": ["By their coarse meshes of k-points, the list's energies can be several meV off.", "The magnetic order is undecided, since the lowest states are too close to rank with confidence. One of them has opposed spins and no net moment, and the values are for another.", "This is the lowest state found from seven collinear starts. The list's distances and energies, per Cr, are from rougher runs with fewer k-points, on the structure relaxed from parallel spins. With the full k-points, and relaxed only where that promised a gain, the best other state lies 0.2 meV per Cr higher. The gap depends on the order: in r²SCAN+U and on the same k-points, another state, with opposed spins and no net moment, has a gap that is 0.12 eV wider. The list leaves out further states, from +4.1 up."]}}